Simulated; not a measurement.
{"formula": "HgH2S", "space_group": "C2/m", "property": "orbital make-up of the electronic states", "method": {"name": "r²SCAN+rVV10, with Löwdin's projections of the states", "program": "our DFT code", "known_error": "In our tests on 61 crystals, our DFT code and VASP agreed within 0.05 eV on a centre and 1 point on a share nine times in ten, but another choice of orbitals often changes a share by 10 to 60% of itself, and typically moves a centre by 0.1 eV, or by 0.3 for an early metal's d and 0.7 for a metal's p."}, "notes": ["Our DFT code projects the states on free atoms' orbitals, made orthogonal by Löwdin's method, and our own script averages over energy, so counts and shares are approximate.", "A shell's centre is the mean energy of the middle 80% of its filled states, over all its element's atoms, and its marks are the means around their 10% and 90% points. Its count includes its share of the bonds, so a formally empty shell has one too.", "Energies are from the valence-band top, and states are counted down to −12 eV, or −17 for Hg 5d and S 3p. A shell may have gaps between its marks, so its centre is a mean and needn't be a level. Weight in a distant band can pull a mark far out, and the centre too.", "The shares of the highest filled and the lowest empty state are means over any states that are degenerate with them. Those within 0.3 eV can differ, since a flatter band nearby can outweigh that state.", "These states are calculated without spin–orbit coupling, which would split Hg 5d.", "The remaining notes are on the crystal's structure and ground state.", "The gap in r²SCAN+rVV10 is typically 20 to 30% too narrow, by our tests.", "With spin–orbit coupling a gap in r²SCAN+rVV10 is usually too narrow, so it needn't be nearer the real one than the gap without."], "caution": "Some of these results are doubtful; see the notes after them.", "structure": {"cell": {"a": 5.681, "b": 5.32, "c": 9.769, "beta": 91.18}, "sites": [["Hg", "4i", 0.2493, 0, 0.4149], ["H", "4i", 0.0884, 0, 0.7966], ["H", "4i", 0.2274, 0, 0.9804], ["S", "4i", 0.3082, 0, 0.8515]], "relaxed_in": "r²SCAN+rVV10", "starting_structure": "a calculated one from the Alexandria database"}, "values": {"filled_shells": {"Hg 5d": {"electrons_per_atom": 10.0, "centre_eV": -5.62, "lower_mark_eV": -6.1, "upper_mark_eV": -5.1}, "H 1s": {"electrons_per_atom": 0.6, "centre_eV": -6.07, "lower_mark_eV": -6.9, "upper_mark_eV": -4.2}, "S 3p": {"electrons_per_atom": 4.5, "centre_eV": -3.68, "lower_mark_eV": -6.6, "upper_mark_eV": -1.3}}, "shares_within_0.3_eV_of_the_valence_band_top_percent": {"S 3p": 17, "H 1s": 2, "Hg 5d": 2, "the rest": 79}, "shares_within_0.3_eV_of_the_conduction_band_bottom_percent": {"H 1s": 9, "S 3p": 7, "the rest": 84}, "shares_of_the_highest_filled_state_percent": {"S 3p": 28, "H 1s": 1, "Hg 5d": 1, "the rest": 69}, "shares_of_the_lowest_empty_state_percent": {"H 1s": 9, "S 3p": 7, "the rest": 83}}, "ground_state": {"method": "r²SCAN+rVV10", "program": "our DFT code", "energy_above_hull_meV_per_atom": 73, "magnetic_order": "none"}, "notes_on_the_results": {"notes": ["The rest of the states lies in shells that aren't named, such as most elements' outer s, or in no orbital, as between the atoms. At the valence-band top and conduction-band bottom it is so large that the named shells are a poor description. Most metals' empty p shells aren't projected on, so their neighbours' counts and shares take in part of that weight.", "The remaining notes are on the crystal's structure and ground state.", "The crystal's relaxation began in space group P-1 with 8 atoms in the primitive cell, and ended within 0.03 Å of the higher symmetry of space group C2/m."]}, "run_times": {"this_property": ["Our DFT code, r²SCAN+rVV10 single point with density of states (8 atoms, 147 k-points, 1,176-point k-mesh for the density of states): 16 s on 16 vCPUs (Intel Xeon)."]}}